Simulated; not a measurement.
{"formula": "IrIn6Ge2", "space_group": "P-62m", "property": "electric field gradients and quadrupole couplings", "method": {"name": "r²SCAN", "program": "dft", "known_error": "These runs use's own PAW data, which differ from the ground state's."}, "notes": ["The gradients are for atoms at rest. Vzz is the tensor's principal value of largest size. A coupling is the size of eQVzz/h, for the isotope's tabulated quadrupole moment Q (Stone, IAEA, INDC(NDS)-0833, 2021). A site's number counts its element's sites in the structure's order.", "Spin–orbit coupling is left out, which can move the gradients at and beside Ir and In. In our tests it moved some heavy elements' by next to nothing, and Bi's in Bi₂Se₃ by over half."], "caution": "Some of these results are doubtful; see the notes after them.", "values": {"sites": {"Ir": {"Vzz_1e21_V_per_m2": 7.84, "asymmetry": 0.0, "Vzz_axis": "along c", "isotope": "191Ir", "quadrupole_coupling_size_MHz": 155, "highest_NQR_line_MHz": 77.3}, "In1": {"Vzz_1e21_V_per_m2": -15.6, "asymmetry": 0.09, "isotope": "115In", "quadrupole_coupling_size_MHz": 291, "highest_NQR_line_MHz": 48.5}, "In2": {"Vzz_1e21_V_per_m2": 7.31, "asymmetry": 0.76, "isotope": "115In", "quadrupole_coupling_size_MHz": 136, "highest_NQR_line_MHz": 21.7}, "Ge": {"Vzz_1e21_V_per_m2": 3.71, "asymmetry": 0.0, "isotope": "73Ge", "quadrupole_coupling_size_MHz": 17.6, "highest_NQR_line_MHz": 2.93}}}, "structure": {"cell": {"a": 7.42, "c": 4.172}, "sites": [["Ir", "1a", 0, 0, 0], ["In", "3f", 0.3795, 0, 0], ["In", "3g", 0.7476, 0, 0.5], ["Ge", "2d", "1/3", "2/3", 0.5]], "relaxed_in": "r²SCAN", "starting_structure": "a calculated one from the Alexandria database"}, "ground_state": {"method": "r²SCAN", "program": "dft", "energy_above_hull_meV_per_atom": 95, "magnetic_order": "none"}, "notes_on_the_results": {"notes": ["By Löwdin's projections in the DFT code, Ir's d orbitals hold 8.23 electrons, and dxy + dx²−y² − (dxz + dyz)/2 − dz² is −0.02, with z along the axis of Vzz. These counts move charge from anions to cations, so they compare only between sites with like neighbours, and to about 0.03 electron. A positive imbalance makes Vzz more positive, but uneven p orbitals, which aren't counted, often outweigh it.", "The gradient at Ir is less sure than the known error says.", "At In1, In2 and Ge, a coarser mesh of k-points may change the gradient by up to a quarter, or by 0.04 × 10²¹ V/m² where it is small."]}, "run_times": {"this_property": ["r²SCAN single point with electric field gradients (9 atoms, 2,420 k-points): 2.6 min on 4 vCPUs (Intel Xeon).", "r²SCAN single point with electric field gradients on a coarser k-mesh as a check (9 atoms, 1,215 k-points): 47 s on 4 vCPUs (Intel Xeon).", "r²SCAN single point (9 atoms, 588 k-points): 57 s on 4 vCPUs (Intel Xeon).", "Together these used 17 vCPU-minutes."]}}